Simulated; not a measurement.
{"step": "Ir(acac)(CO)2* → Ir(acac)(CO)* + CO*", "covered_by": "Al*, 18 in the cell, or 11.2 a nm²", "abbreviations": {"acac": "acetylacetonate, C5H7O2"}, "face": "Ir(111)", "about": "Part of a network of reactions for the thermal atomic layer deposition of Ir on itself. The slab was cut from the crystal at rev-vdW-DF2's lattice (a = 3.859 Å), and is 11.1 Å thick, with its lowest 67% of atoms held. In rev-vdW-DF2's tests of this slab with Cl, CO and an adatom, a finer k-mesh than the energies' moved an energy of adsorption by up to 0.02 eV (1.0%), a wider cell (where the site was the same) by 0.05 eV (2.3%), and more held layers by 0.06 eV (2.9%), where the percentages are of those energies' mean size.", "method": "Plane-wave PAW DFT in our DFT code. rev-vdW-DF2 made the structures and vibrations, from starts that learned potentials proposed, and r²SCAN+rVV10, optB88-vdW and RPBE are single points on those structures. optB88-vdW is close kin to rev-vdW-DF2, so their agreement shows little. RPBE has no dispersion, so it binds large fragments too weakly, to the slab and to each other. A star marks what is adsorbed. Energies are electronic, with no zero-point energy unless they say so. PET-MAD ran with D3 dispersion. The slab is Ir150, with its lowest 100 atoms held, in a cell of 1.61 nm² by 30 Å, with a dipole correction. Its k-mesh is 2×2 shifted for structures and 3×3 shifted for energies, which are extrapolated from a Gaussian smearing of 0.2 eV. Each energy had a search for lower electronic states. rev-vdW-DF2's also tested for a magnet, and the other methods have spin only where it found one. In a bond or a structure the slab's atoms are marked (s) and the layer's (l), and z is from the slab's highest atom under the layer alone. Atoms count as bonded within 1.22 times the sum of their covalent radii plus 0.1 Å, and hollows of different stacking aren't told apart. Wavenumbers are with the slab held still, so by the reduced mass the stretch of a bond to one of its atoms is too low, by up to about half where that atom is much the lighter. The layer is held still too, so the stretch of a heavy atom's bond to one of its light atoms can be several times too low. The layer serves as the surface. Its atoms stay near their places in the lowest arrangement found in which all touch the slab, and none of the slab's moves by over about 1.8 Å. Each energy is taken against that layer alone. Whatever the equation names is added to the whole layer. Whether such a layer would form, or last at a process's temperature, isn't tested here. Each reactant and product is at its lowest found, in a cell of its own with the whole layer.", "the_layer_alone_in_rev-vdW-DF2": {"copies_by_their_bonds": {"Al to 3 Ir": 18}, "contacts_of_bonding_length_between_copies": {"Al–Al": 33}}, "search": "The learned potential PET-MAD began 18 scans and 40 guesses with the bonds half made, and refined the lowest. DFT tried 3 of its lowest paths, and a lower one may exist. Moves between sites are taken to be faster than the step.", "known_errors": ["Against 15 barriers of small molecules on Ru, Rh, Ir and NiAl, derived from measurements (three are those of functionals that match molecular beams, one of them RPBE), the mean absolute error was 0.41 eV (46% of the mean size) in rev-vdW-DF2, 0.50 (55%) in r²SCAN+rVV10, 0.35 (39%) in optB88-vdW and 0.16 (18%) in RPBE. On average rev-vdW-DF2 put the 7 from the gas 0.56 eV (77%) too low, the 5 splittings on the surface 0.29 eV (31%) too low and the 3 recombinations 0.28 eV (22%) too high. In rev-vdW-DF2, 29 differences between them of over 0.2 eV (0.87 on average) were 58% off, and 86% had the right sign. So rev-vdW-DF2 missed our pass mark (0.2 eV and 25%, with differences under 50% off and 85% right in sign). RPBE met it. Trends between faces are barely tested. No measured case had a halogen, a precursor or a large ligand, or was on Mo or a silicide.", "In all 26 whole reactions that were checked against tabulated enthalpies (of metal halides, carbonyls and RuO₄), all four methods put the way from the gaseous precursor to the film too far uphill, by a mean 1.6 to 1.9 eV a molecule (47% to 57% of the mean size). Their spread doesn't show this error, and how it's shared among the steps is unknown.", "That check is of clean faces. Among spectators only two values were checked, water's binding among O on Ru and CO's barrier to burning among O on Rh (with 0.44 of a layer, against the measured 0.5), and the mean absolute error was 0.18 eV (20% of the mean size) in rev-vdW-DF2, 0.33 (37%) in r²SCAN+rVV10, 0.18 (21%) in optB88-vdW and 0.27 (30%) in RPBE. These are too few for a pass.", "A lower arrangement may exist. A fragment that is no step's reactant has seldom had such a start.", "Of 161 random states and tops on covered faces, a search twice as long from another seed found one lower by over 0.1 eV for 29 (18%), by 1.12 eV at most, and only a higher one for 25. It found one for 1 of the 2 that had none.", "In 14 random cases with no spin in the narrower cells, VASP's r²SCAN+rVV10 gave the saddles' heights over their two ends within 0.008 eV of this program's on average (1.0% of their mean size), and 0.04 eV at worst."], "outcome": "The top is a saddle that was converged on DFT's forces, with a negative curvature along its mode. DFT relaxations from its two sides gave the structures before and after it. Those could stop at 0.05 eV/Å, so either may be a shelf and no true minimum. It's the highest point of a path of several stages, not all of which DFT followed. The reactants are still whole on both sides of this saddle, so it only changes how they're bound. A further search went on from there towards the products, and its top lies 0.03 eV lower in rev-vdW-DF2.", "top_above_the_reactants_eV": {"covered": {"rev-vdW-DF2": 0.67, "r²SCAN+rVV10": 0.7, "optB88-vdW": 0.68, "RPBE": 0.59, "range": "0.11 eV, 17% of their mean size (0.03 eV without RPBE)"}, "clean": {"rev-vdW-DF2": 0.42, "r²SCAN+rVV10": 0.35, "optB88-vdW": 0.45, "RPBE": 0.79}}, "top_above_the_free_molecule_eV": {"covered": {"rev-vdW-DF2": -3.22, "r²SCAN+rVV10": -3.73, "optB88-vdW": -3.43, "RPBE": -1.32, "range": "2.41 eV, 82% of their mean size (0.51 eV without RPBE)", "signs": "agree"}, "clean": {"rev-vdW-DF2": -2.57, "r²SCAN+rVV10": -3.22, "optB88-vdW": -2.55, "RPBE": -0.18}}, "rise_of_the_top_from_the_clean_face_eV": {"rev-vdW-DF2": -0.65, "r²SCAN+rVV10": -0.51, "optB88-vdW": -0.88, "RPBE": -1.14, "range": "0.63 eV, 79% of their mean size (0.37 eV without RPBE)", "signs": "agree"}, "rates": {"about": "By transition-state theory, at kT/h over the highest in free energy of the top and the two sides, with no tunnelling, diffusion or count of equivalent paths. Where two fragments meet, a constant is per site, and is to be multiplied by both coverages. The adsorbate's atoms vibrate harmonically on a rigid slab, with imaginary modes and those under 50 cm⁻¹ raised to that, which understates the entropy of what is loosely bound. They leave out the layer's own vibrations and the entropy of its arrangements. The products apart have no energy here, so no rise to them is counted.", "°C": [200, 300, 400], "forward": {"rev-vdW-DF2_zero_point_change_to_the_top_eV": 0.0, "rev-vdW-DF2_prefactor_over_the_top_at_300_°C_per_s": "7.8e+12", "log10_rate_constant_per_s": {"rev-vdW-DF2": [5.8, 7.1, 7.9], "r²SCAN+rVV10": [5.4, 6.7, 7.7], "optB88-vdW": [5.7, 6.9, 7.9], "RPBE": [6.6, 7.7, 8.5], "range": [1.2, 1.0, 0.8], "range_without_RPBE": [0.4, 0.4, 0.2]}}, "from_the_gas": {"about": "Of an ideal gas that is trapped at every collision, and then either leaves or takes this step, on 15 sites a nm².", "collisions_per_site_and_s_at_10_Pa": [4300.0, 3900.0, 3600.0], "log10_chance_per_collision": {"rev-vdW-DF2": [0.0, 0.0, 0.0], "r²SCAN+rVV10": [0.0, 0.0, 0.0], "optB88-vdW": [0.0, 0.0, 0.0], "RPBE": [0.0, 0.0, 0.0], "range": [0.0, 0.0, 0.0], "range_without_RPBE": [0.0, 0.0, 0.0]}}}, "in_rev-vdW-DF2": {"apart": {"Ir(acac)(CO)2*": "Ir to 3 Al; O to 2 Al; C to 1 Al; O to 1 Al (×2)"}, "along_the_path": {"before": {"eV_against_the_top_on_the_structures_mesh": -0.61, "parting_Ir1–C16_Å": 1.83, "bonded": "Ir to 3 Al; O to 2 Al; C to 1 Al; O to 1 Al"}, "top": {"eV_against_the_top_on_the_structures_mesh": 0.0, "parting_Ir1–C16_Å": 1.91, "bonded": "Ir to 3 Al; O to 2 Al; C to 1 Al (×2); O to 1 Al"}, "after": {"eV_against_the_top_on_the_structures_mesh": -0.42, "parting_Ir1–C16_Å": 2.06, "bonded": "Ir to 1 Al; O to 2 Al; C to 1 Al (×2); O to 1 Al"}}, "at_the_top": {"bonds_to_the_slab_Å": {"Ir1–Al(l)": [2.46, 3.07, 3.07], "O7–Al(l)": [1.81, 2.03], "C10–Al(l)": [2.09], "O15–Al(l)": [1.78], "C16–Al(l)": [2.28]}, "own_bonds_Å": {"C2–C6": 1.49, "C6–O7": 1.39, "C6–C8": 1.34, "C8–C10": 1.49, "C10–C11": 1.52, "Ir1–O15": 2.23, "C10–O15": 1.53, "Ir1–C16": 1.91, "C16–O17": 1.19, "Ir1–C18": 1.82, "C18–O19": 1.17}, "bader_charge_e": -3.33, "bader_charges_e": {"Ir1": -0.09, "C2": 0.03, "C6": 0.43, "O7": -1.46, "C8": -0.02, "C10": -0.2, "C11": 0.02, "O15": -1.26, "C16": 0.48, "O17": -1.1, "C18": 0.88, "O19": -1.12}, "work_function_eV": {"the_layer_alone": 4.57, "with_it": 4.51}, "wavenumbers_cm-1": "94i 38 44 62 72 79 101 111 136 155 160 175 188 206 218 229 279 337 344 374 400 456 469 477 495 561 566 588 604 627 692 797 920 928 986 999 1020 1066 1159 1170 1267 1344 1365 1408 1411 1417 1420 1646 1774 1947 2893 2920 2944 2973 2987 3034 3042", "structure_Å": "Ir1 0.00 0.00 3.84; C2 0.25 4.21 5.27; H3 0.28 3.78 6.29; H4 1.26 4.10 4.83; H5 0.04 5.29 5.34; C6 -0.76 3.52 4.44; O7 -0.92 3.99 3.15; C8 -1.54 2.48 4.80; H9 -1.49 2.10 5.82; C10 -2.55 1.94 3.86; C11 -3.91 1.88 4.54; H12 -4.24 2.90 4.80; H13 -3.85 1.28 5.47; H14 -4.68 1.43 3.90; O15 -2.16 0.49 3.57; C16 0.28 -1.88 4.00; O17 0.82 -2.71 4.65; C18 1.34 0.66 4.88; O19 2.18 1.06 5.58; Al(l) -2.35 0.01 1.87; Al(l) 1.48 0.56 1.95; Al(l) -0.71 -2.36 2.01; Al(l) -2.32 2.99 2.07; Al(l) 0.25 4.56 1.88"}}, "notes": ["Ir(acac)(CO)2* is bound differently on the clean face (Ir to 3 Ir; C to 1 Ir (×2)), so the two faces' values are of unlike states.", "The two faces' tops are bound in unlike ways, so their difference includes a change of path."], "doubts": ["Some of these results are doubtful; see the notes after them."], "notes_on_the_results": {"doubts": ["Ir(acac)(CO)2* moves an atom of the slab or the layer by 1.37 Å, so it doesn't simply lie on the face as that was cut.", "On PET-MAD 40 of 112 starts of Ir(acac)(CO)2* broke up, so it may split as it lands. Its state is only the lowest that stayed whole.", "The top moves an atom of the slab or the layer by 1.35 Å, so it doesn't simply lie on the face as that was cut."]}, "run_times": ["a search for a fragment's layers with the learned potential PET-MAD (181 atoms): 2,520 s on 16 vCPUs (AMD EPYC).", "anneals by molecular dynamics, and relaxations with a learned potential, and not DFT (168 atoms): 87 s on one shared H100.", "relaxations with a learned potential, and not DFT (168 atoms): 2 s on one shared H100.", "rev-vdW-DF2 relaxation of a slab in our DFT code, 5 runs (168 atoms): 162 to 457 s each on 16 vCPUs (AMD EPYC, Intel Xeon).", "a run of our DFT code that needed more memory, 3 runs (168 to 187 atoms): 256 to 335 s each on 16 vCPUs (AMD EPYC, Intel Xeon).", "rev-vdW-DF2 single point on a slab in our DFT code, with a search for lower electronic states, 3 runs (168 to 187 atoms): 1,111 to 1,448 s each on 32 vCPUs (AMD EPYC, Intel Xeon).", "a search for a fragment's poses with the learned potential PET-MAD (187 atoms): 4,232 s on 16 vCPUs (AMD EPYC).", "a search for a step's saddles with the learned potential PET-MAD, 2 runs (187 atoms): 6,019 to 6,397 s each on 16 vCPUs (Intel Xeon).", "rev-vdW-DF2 search for a saddle and its ends in our DFT code, with the learned potential PET-MAD choosing the steps, 2 runs (187 atoms): 2,482 to 7,524 s each on 16 vCPUs (AMD EPYC).", "r²SCAN+rVV10 single point on a slab in our DFT code, with a search for lower electronic states, 2 runs (168 to 187 atoms): 1,509 to 2,439 s each on 16 vCPUs (Intel Xeon).", "optB88-vdW single point on a slab in our DFT code, with a search for lower electronic states, 2 runs (168 to 187 atoms): 177 to 271 s each on 16 vCPUs (AMD EPYC).", "RPBE single point on a slab in our DFT code, with a search for lower electronic states, 2 runs (168 to 187 atoms): 233 to 310 s each on 16 vCPUs (AMD EPYC, Intel Xeon).", "rev-vdW-DF2 single point on a slab in our DFT code, with a search for lower electronic states (168 atoms): 373 s on 16 vCPUs (Intel Xeon).", "rev-vdW-DF2 force constants of an adsorbate by finite differences in our DFT code, 4 runs (187 atoms): 2,904 to 6,211 s each on 16 vCPUs (Intel Xeon)."]}